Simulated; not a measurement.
{"material": "PtTe₂ on AlGaN₂(0001)", "family": "contacts to nitride semiconductors", "design": {"semiconductor": "AlGaN2", "face": "(0001)", "contact": "PtTe2"}, "name": "PtTe₂ on AlGaN₂(0001)", "semiconductor": "AlGaN2", "semiconductor_face": "(0001)", "contact": "PtTe2", "contact_structure": "relaxed from COD 1537197", "contact_space_group": "P-3m1", "spin": "none, so any magnetic order is left out", "terminating_element": null, "segregated_element": null, "method": "Periodic cells of alternating semiconductor and contact, each with two interfaces and its own orientation of the contact, which takes the strain. The learned potential PET-MAD chose each cell's endings and arrangement. Our DFT code then relaxed all but the semiconductor's middle in r²SCAN (PAW, 480 eV). A barrier joins r²SCAN's Fermi level to the bulk's HSE06 band edges through the electrostatic potential in that middle, with spin–orbit coupling in the valence edge. It is the named face's, and the interface energy is the mean of that face's and the opposite one's. The interface energy is against the bulk semiconductor and the strained contact, whose strain energy is the learned potential's, at the chemical potentials given, which are in the middle of any range that is left free, and against the pure element for any added atoms. That with no reservoir has each cell at the potentials that favour it least, of those that the two crystals allow with the difference between the two mixed elements held as given. A relaxation has settled once its forces are under 0.12 eV/Å and the next step promises under 0.03 eV, or once they are under 0.35 eV/Å and two steps have gained under 0.03 eV.", "check_against_measurements": {"summary": "This method failed its comparison with measurements on such contacts. Against published electron barriers of 13 contacts on GaN and AlN, it was 1.16 eV off (root mean square), though studies of n-type and p-type layers differ by more than that among themselves. Within one study, the difference between two contacts was 1.00 eV off, which is worse than the 0.42 eV of predicting none. AlGaN₂, BN, most compounds and interface energies are unchecked. That comparison came before the search was made to favour stoichiometric faces, and a rerun of most of its cases was still worse than predicting none. The calculated gaps of GaN and AlN are 3.15 and 5.61 eV, against a measured 3.43 (Liu et al., MRS Proceedings) and 6.02 (Physical Review B 82, 075208, 2010). So these values are this method's, and aren't known to be a real contact's.", "properties": {}}, "notes": ["across this face the ordered alloy is a stack of pure planes, and each face is tried with only three of its four endings, so which parent compound's layer the contact meets, and a surplus of up to a plane, needn't be a preference", "on this polar face the barrier is rough, as the potential's slope in the semiconductor's middle is followed in a straight line to the face", "every interface is clean and at 0 K; the search lets the outer 3 to 4 Å of each crystal mix, which for a reactive metal can take up most or all of the contact, as that may be only 11 Å thick", "the search is short and can miss the lowest arrangement, and the barriers have no image lowering or band bending", "the k-mesh is shifted to leave out the zone's centre, so states at a band's very edge aren't sampled; a negative barrier means that the Fermi level lies in the band, and its size is rough", "VASP supplied the band edges' small steps from the k-mesh to the true extrema, and the spin–orbit shift", "the two mixed elements' chemical potentials differ as the energies of formation of AlN and GaN do, or as nearly as the contact allows", "in choosing the cells, any more or less N than a stoichiometric face has was priced at whichever end of the semiconductor's range of chemical potentials favours it least", "AlGaN₂ is an ordered crystal, which stands for the alloy with equal parts", "the search could add or remove outer atoms, so the element that meets the contact needn't be the one that usually ends this face"], "electron_barrier_eV": 0.9, "hole_barrier_eV": 3.29, "hse06_band_gap_eV": 4.18, "interface_energy_J_per_m2": 1.65, "interface_energy_with_no_reservoir_J_per_m2": 1.87, "values_are": "means over the cells", "cells_without_a_result": 0, "barrier_standard_error_eV": 0.28, "barrier_standard_error_is": "from these cells' scatter", "chemical_potentials_against_the_elements_eV": {"Al": -2.6, "Ga": -0.65, "N": -0.65, "Pt": -0.64, "Te": -0.32}, "cells": [{"contact_face": "(0001)", "contact_strains_percent": [2.8, 2.8], "area_angstrom2": 60.0, "formula": "Al28Ga35N63Pt10Te20", "electron_barrier_eV": 0.82, "hole_barrier_eV": 3.37, "interface_energy_J_per_m2": 1.62, "rough_electron_barrier_at_the_opposite_face_eV": 3.31, "k_mesh": [4, 4, 1], "largest_force_eV_per_angstrom": 0.088, "relaxation_settled": true, "thickest_mixed_layer_angstrom": 0.0, "contact_atoms": 30, "contact_atoms_over_3.6_angstrom_from_the_semiconductors": 20, "structure_from_the_learned_potential": {"lattice_angstrom": [[-1.573, 8.172, 0.0], [-6.291, -5.448, 0.0], [0.789, 1.689, 36.901]], "species": ["Te", "Te", "Te", "Te", "Pt", "Pt", "Pt", "Pt", "Te", "Te", "Te", "Te", "N", "N", "N", "N", "N", "N", "N", "Ga", "Ga", "Ga", "Ga", "Ga", "Ga", "Ga", "N", "N", "N", "N", "N", "N", "N", "Al", "Al", "Al", "Al", "Al", "Al", "Al", "N", "N", "N", "N", "N", "N", "N", "Ga", "Ga", "Ga", "Ga", "Ga", "Ga", "Ga", "N", "N", "N", "N", "N", "N", "N", "Al", "Al", "Al", "Al", "Al", "Al", "Al", "N", "N", "N", "N", "N", "N", "N", "Ga", "Ga", "Ga", "Ga", "Ga", "Ga", "Ga", "N", "N", "N", "N", "N", "N", "N", "Al", "Al", "Al", "Al", "Al", "Al", "Al", "N", "N", "N", "N", "N", "N", "N", "Ga", "Ga", "Ga", "Ga", "Ga", "Ga", "Ga", "N", "N", "N", "N", "N", "N", "N", "Al", "Al", "Al", "Al", "Al", "Al", "Al", "N", "N", "N", "N", "N", "N", "Ga", "N", "Ga", "Ga", "Ga", "Ga", "Ga", "Ga", "Te", "Pt", "Te", "Pt", "Te", "Te", "Te", "Te", "Te", "Te", "Pt", "Pt", "Pt", "Pt", "Te", "Te", "Te", "Te"], "cartesian_positions_angstrom": [[-7.173, 1.396, -15.278], [-3.914, 3.986, -15.276], [-6.217, -2.663, -15.274], [-3.144, -0.005, -15.215], [-4.801, 1.82, -13.972], [-3.897, -2.344, -13.968], [-0.742, 0.52, -13.968], [-1.576, 4.539, -13.96], [-6.29, 3.63, -12.645], [-3.19, 6.212, -12.606], [-5.607, -0.35, -12.609], [-2.218, 2.301, -12.605], [-6.232, -0.023, -10.571], [-3.159, 5.508, -10.571], [-1.622, 2.68, -10.571], [-3.147, -0.002, -10.456], [-4.724, 2.749, -10.426], [-1.548, 8.16, -10.427], [-4.742, -2.744, -10.428], [-1.574, 4.538, -9.969], [-4.754, 4.537, -9.858], [-6.276, 1.843, -9.858], [-6.275, -3.662, -9.857], [-4.639, -0.96, -9.82], [-1.57, -0.814, -9.82], [-3.231, 1.77, -9.818], [-1.573, 4.539, -7.984], [-4.705, 4.552, -7.874], [-6.287, 1.796, -7.874], [-6.31, -3.627, -7.874], [-4.726, -0.906, -7.858], [-1.572, -0.917, -7.859], [-3.14, 1.82, -7.858], [-4.723, -2.726, -7.325], [-1.57, 8.168, -7.325], [-4.718, 2.727, -7.325], [-3.146, -0.001, -7.307], [-6.294, -0.005, -7.326], [-1.575, 2.728, -7.325], [-3.141, 5.446, -7.326], [-4.718, -2.726, -5.422], [-6.3, -0.006, -5.427], [-3.147, -0.0, -5.411], [-4.722, 2.724, -5.421], [0.0, 0.002, -5.422], [-1.574, 2.734, -5.427], [-3.137, 5.444, -5.427], [-6.292, -3.63, -4.766], [-1.574, 4.54, -4.754], [-4.722, -0.91, -4.765], [-6.293, 1.815, -4.766], [-1.57, -0.909, -4.765], [-3.147, 1.82, -4.765], [-4.718, 4.54, -4.766], [-6.291, -3.632, -2.798], [-1.573, 4.54, -2.798], [-4.718, -0.908, -2.798], [-6.291, 1.816, -2.798], [-1.573, -0.908, -2.798], [-3.145, 1.816, -2.798], [-4.718, 4.54, -2.798], [-4.718, -2.724, -2.226], [-6.291, 0.0, -2.226], [-3.145, 0.0, -2.226], [-4.718, 2.724, -2.226], [0.0, 0.0, -2.226], [-1.573, 2.724, -2.226], [-3.145, 5.448, -2.226], [-4.718, -2.724, -0.334], [-6.291, 0.0, -0.334], [-3.145, 0.0, -0.334], [-4.718, 2.724, -0.334], [0.0, 0.0, -0.334], [-1.573, 2.724, -0.334], [-3.145, 5.448, -0.334], [-6.291, -3.632, 0.334], [-1.573, 4.54, 0.334], [-4.718, -0.908, 0.334], [-6.291, 1.816, 0.334], [-1.573, -0.908, 0.334], [-3.145, 1.816, 0.334], [-4.718, 4.54, 0.334], [-6.291, -3.632, 2.3], [-1.573, 4.54, 2.3], [-4.718, -0.908, 2.3], [-6.291, 1.816, 2.3], [-1.573, -0.908, 2.3], [-3.145, 1.816, 2.3], [-4.718, 4.54, 2.3], [-4.718, -2.724, 2.872], [-6.291, 0.0, 2.872], [-3.145, 0.0, 2.872], [-4.718, 2.724, 2.872], [0.0, 0.0, 2.872], [-1.573, 2.724, 2.872], [-3.145, 5.448, 2.872], [-4.719, -2.725, 4.783], [-6.292, 0.004, 4.771], [-3.146, 0.0, 4.768], [-4.722, 2.726, 4.782], [-0.002, -0.001, 4.773], [-1.57, 2.723, 4.773], [-3.148, 5.45, 4.785], [-6.293, -3.639, 5.422], [-1.568, 4.538, 5.414], [-4.719, -0.9, 5.412], [-6.298, 1.816, 5.423], [-1.575, -0.898, 5.423], [-3.143, 1.814, 5.412], [-4.719, 4.541, 5.422], [-3.139, 1.809, 7.383], [-4.722, -0.897, 7.385], [-1.564, 4.537, 7.394], [-1.575, -0.89, 7.409], [-6.292, -3.648, 7.409], [-6.296, 1.815, 7.41], [-4.716, 4.542, 7.448], [-3.114, 5.472, 7.908], [-4.746, -2.697, 7.913], [-4.706, 2.688, 7.919], [-1.576, 2.716, 7.941], [-6.287, -0.0, 7.956], [-3.161, 0.006, 7.969], [-7.863, 2.713, 7.985], [-4.733, -2.702, 9.838], [-3.127, 5.476, 9.84], [-1.55, 2.719, 9.839], [-4.676, 2.705, 9.85], [-6.302, 0.004, 9.862], [-3.205, 0.019, 9.874], [-4.717, 4.545, 10.092], [-1.576, 8.122, 9.941], [-1.57, 4.532, 10.484], [-6.282, -3.648, 10.499], [-6.237, 1.797, 10.552], [-1.65, -0.898, 10.55], [-3.087, 1.816, 10.611], [-4.761, -0.906, 10.625], [-6.038, -3.684, 13.096], [-2.472, 1.812, 13.07], [-1.748, 4.426, 13.101], [-5.313, -1.09, 13.095], [-5.184, 1.569, 13.115], [-2.58, -0.879, 13.135], [-2.376, 1.694, 16.222], [-5.498, -1.057, 16.209], [-3.16, 5.762, 16.293], [-6.288, 3.049, 16.288], [-3.149, -0.595, 17.558], [-6.292, -3.312, 17.557], [-3.941, 3.495, 17.593], [-7.082, 0.773, 17.565], [-4.727, 1.194, 18.893], [-1.583, 3.966, 18.888], [-3.946, -2.853, 18.877], [-0.779, -0.124, 18.875]]}, "structure_relaxed_in_r2scan": {"lattice_angstrom": [[-1.573, 8.172, 0.0], [-6.291, -5.448, 0.0], [0.828, 1.682, 36.732]], "species": ["Te", "Te", "Te", "Te", "Pt", "Pt", "Pt", "Pt", "Te", "Te", "Te", "Te", "N", "N", "N", "N", "N", "N", "N", "Ga", "Ga", "Ga", "Ga", "Ga", "Ga", "Ga", "N", "N", "N", "N", "N", "N", "N", "Al", "Al", "Al", "Al", "Al", "Al", "Al", "N", "N", "N", "N", "N", "N", "N", "Ga", "Ga", "Ga", "Ga", "Ga", "Ga", "Ga", "N", "N", "N", "N", "N", "N", "N", "Al", "Al", "Al", "Al", "Al", "Al", "Al", "N", "N", "N", "N", "N", "N", "N", "Ga", "Ga", "Ga", "Ga", "Ga", "Ga", "Ga", "N", "N", "N", "N", "N", "N", "N", "Al", "Al", "Al", "Al", "Al", "Al", "Al", "N", "N", "N", "N", "N", "N", "N", "Ga", "Ga", "Ga", "Ga", "Ga", "Ga", "Ga", "N", "N", "N", "N", "N", "N", "N", "Al", "Al", "Al", "Al", "Al", "Al", "Al", "N", "N", "N", "N", "N", "N", "Ga", "N", "Ga", "Ga", "Ga", "Ga", "Ga", "Ga", "Te", "Pt", "Te", "Pt", "Te", "Te", "Te", "Te", "Te", "Te", "Pt", "Pt", "Pt", "Pt", "Te", "Te", "Te", "Te"], "cartesian_positions_angstrom": [[-7.257, 1.418, -15.327], [-3.895, 3.951, -15.291], [-6.185, -2.584, -15.289], [-3.152, 0.008, -15.172], [-4.848, 1.805, -13.998], [-3.872, -2.354, -13.977], [-0.759, 0.567, -13.99], [-1.583, 4.549, -13.936], [-6.318, 3.621, -12.698], [-3.203, 6.188, -12.573], [-5.636, -0.326, -12.58], [-2.204, 2.311, -12.576], [-6.24, -0.011, -10.558], [-3.161, 5.496, -10.561], [-1.609, 2.685, -10.563], [-3.143, -0.0, -10.437], [-4.714, 2.745, -10.403], [-1.547, 8.162, -10.411], [-4.739, -2.736, -10.403], [-1.573, 4.539, -9.96], [-4.756, 4.535, -9.862], [-6.273, 1.848, -9.859], [-6.27, -3.66, -9.86], [-4.639, -0.955, -9.817], [-1.568, -0.817, -9.817], [-3.224, 1.77, -9.81], [-1.572, 4.539, -7.97], [-4.702, 4.552, -7.863], [-6.287, 1.796, -7.862], [-6.31, -3.626, -7.862], [-4.725, -0.902, -7.844], [-1.571, -0.918, -7.846], [-3.135, 1.819, -7.841], [-4.72, -2.726, -7.333], [-1.569, 8.17, -7.33], [-4.716, 2.727, -7.331], [-3.144, -0.001, -7.307], [-6.294, -0.004, -7.323], [-1.572, 2.728, -7.322], [-3.14, 5.445, -7.324], [-4.716, -2.727, -5.417], [-6.299, -0.006, -5.417], [-3.144, -0.001, -5.403], [-4.72, 2.724, -5.416], [0.002, 0.002, -5.416], [-1.572, 2.734, -5.416], [-3.135, 5.443, -5.417], [-6.29, -3.631, -4.775], [-1.572, 4.54, -4.758], [-4.72, -0.912, -4.774], [-6.292, 1.815, -4.775], [-1.568, -0.909, -4.773], [-3.146, 1.819, -4.774], [-4.717, 4.539, -4.776], [-6.291, -3.632, -2.798], [-1.573, 4.54, -2.798], [-4.718, -0.908, -2.798], [-6.291, 1.816, -2.798], [-1.573, -0.908, -2.798], [-3.145, 1.816, -2.798], [-4.718, 4.54, -2.798], [-4.718, -2.724, -2.226], [-6.291, 0.0, -2.226], [-3.145, 0.0, -2.226], [-4.718, 2.724, -2.226], [0.0, 0.0, -2.226], [-1.573, 2.724, -2.226], [-3.145, 5.448, -2.226], [-4.718, -2.724, -0.334], [-6.291, 0.0, -0.334], [-3.145, 0.0, -0.334], [-4.718, 2.724, -0.334], [0.0, 0.0, -0.334], [-1.573, 2.724, -0.334], [-3.145, 5.448, -0.334], [-6.291, -3.632, 0.334], [-1.573, 4.54, 0.334], [-4.718, -0.908, 0.334], [-6.291, 1.816, 0.334], [-1.573, -0.908, 0.334], [-3.145, 1.816, 0.334], [-4.718, 4.54, 0.334], [-6.291, -3.632, 2.3], [-1.573, 4.54, 2.3], [-4.718, -0.908, 2.3], [-6.291, 1.816, 2.3], [-1.573, -0.908, 2.3], [-3.145, 1.816, 2.3], [-4.718, 4.54, 2.3], [-4.718, -2.724, 2.872], [-6.291, 0.0, 2.872], [-3.145, 0.0, 2.872], [-4.718, 2.724, 2.872], [0.0, 0.0, 2.872], [-1.573, 2.724, 2.872], [-3.145, 5.448, 2.872], [-4.719, -2.726, 4.781], [-6.291, 0.004, 4.771], [-3.144, -0.001, 4.77], [-4.72, 2.725, 4.78], [-0.0, -0.002, 4.773], [-1.569, 2.722, 4.773], [-3.146, 5.45, 4.783], [-6.292, -3.641, 5.428], [-1.568, 4.538, 5.419], [-4.719, -0.902, 5.417], [-6.296, 1.816, 5.43], [-1.573, -0.899, 5.429], [-3.142, 1.813, 5.417], [-4.718, 4.54, 5.425], [-3.139, 1.81, 7.378], [-4.724, -0.9, 7.379], [-1.566, 4.537, 7.386], [-1.575, -0.892, 7.404], [-6.292, -3.648, 7.403], [-6.294, 1.816, 7.406], [-4.716, 4.542, 7.422], [-3.119, 5.468, 7.923], [-4.742, -2.702, 7.93], [-4.703, 2.694, 7.936], [-1.574, 2.716, 7.958], [-6.288, -0.002, 7.971], [-3.162, 0.005, 7.982], [-7.863, 2.712, 8.006], [-4.732, -2.705, 9.838], [-3.13, 5.471, 9.836], [-1.546, 2.717, 9.841], [-4.668, 2.707, 9.852], [-6.299, 0.001, 9.859], [-3.202, 0.014, 9.869], [-4.718, 4.544, 10.151], [-1.574, 8.12, 9.943], [-1.569, 4.531, 10.512], [-6.281, -3.651, 10.537], [-6.231, 1.793, 10.576], [-1.652, -0.905, 10.577], [-3.08, 1.807, 10.639], [-4.761, -0.909, 10.652], [-6.028, -3.685, 13.118], [-2.498, 1.796, 13.075], [-1.754, 4.431, 13.112], [-5.29, -1.083, 13.1], [-5.206, 1.574, 13.092], [-2.556, -0.901, 13.125], [-2.379, 1.722, 16.223], [-5.489, -1.039, 16.184], [-3.167, 5.79, 16.297], [-6.275, 3.063, 16.293], [-3.158, -0.58, 17.543], [-6.288, -3.294, 17.54], [-3.947, 3.517, 17.591], [-7.077, 0.788, 17.551], [-4.732, 1.175, 18.902], [-1.606, 3.985, 18.88], [-3.944, -2.854, 18.867], [-0.764, -0.093, 18.878]]}}, {"contact_face": "(0001)", "contact_strains_percent": [2.8, 2.8], "area_angstrom2": 60.0, "formula": "Al28Ga30N56Pt11Te24", "electron_barrier_eV": 1.64, "hole_barrier_eV": 2.55, "interface_energy_J_per_m2": 1.39, "rough_electron_barrier_at_the_opposite_face_eV": 3.4, "k_mesh": [4, 4, 1], "largest_force_eV_per_angstrom": 0.064, "relaxation_settled": true, "thickest_mixed_layer_angstrom": 0.0, "contact_atoms": 35, "contact_atoms_over_3.6_angstrom_from_the_semiconductors": 24, "structure_from_the_learned_potential": {"lattice_angstrom": [[-1.573, 8.172, 0.0], [-6.291, -5.448, 0.0], [2.972, 0.367, 37.781]], "species": ["Te", "Te", "Te", "Te", "Te", "Te", "Te", "Te", "Ga", "Ga", "N", "N", "N", "N", "N", "N", "N", "Al", "Al", "Al", "Al", "Al", "Al", "Al", "N", "N", "N", "N", "N", "N", "N", "Ga", "Ga", "Ga", "Ga", "Ga", "Ga", "Ga", "N", "N", "N", "N", "N", "N", "N", "Al", "Al", "Al", "Al", "Al", "Al", "Al", "N", "N", "N", "N", "N", "N", "N", "Ga", "Ga", "Ga", "Ga", "Ga", "Ga", "Ga", "N", "N", "N", "N", "N", "N", "N", "Al", "Al", "Al", "Al", "Al", "Al", "Al", "N", "N", "N", "N", "N", "N", "N", "Ga", "Ga", "Ga", "Ga", "Ga", "Ga", "Ga", "N", "N", "N", "N", "N", "N", "N", "Al", "Al", "Al", "Al", "Al", "Al", "Al", "N", "N", "N", "N", "N", "N", "N", "Ga", "Ga", "Ga", "Ga", "Ga", "Ga", "Ga", "Pt", "Pt", "Te", "Te", "Te", "Pt", "Te", "Te", "Te", "Te", "Te", "Pt", "Pt", "Pt", "Pt", "Te", "Te", "Te", "Te", "Te", "Te", "Te", "Te", "Pt", "Pt", "Pt", "Pt"], "cartesian_positions_angstrom": [[-6.723, -4.044, -13.713], [-4.396, 2.745, -13.778], [-3.597, -1.309, -13.746], [-7.523, 0.044, -13.685], [-2.334, 1.156, -10.906], [-3.607, 4.915, -11.026], [-6.231, -3.154, -9.965], [-6.492, 1.517, -10.004], [-1.427, -1.033, -9.825], [-1.382, 4.552, -9.706], [-1.56, -0.922, -7.925], [-1.569, 4.545, -7.818], [-6.306, 1.794, -7.899], [-4.737, -0.922, -7.833], [-3.13, 1.806, -7.82], [-4.725, 4.537, -7.788], [-6.306, -3.588, -7.923], [-4.632, -2.674, -7.309], [-3.204, 0.011, -7.389], [-4.66, 2.751, -7.388], [-1.65, 2.718, -7.275], [-3.198, 5.418, -7.302], [-6.234, -0.051, -7.268], [-0.015, -0.001, -7.335], [-4.736, -2.732, -5.401], [-6.297, 0.016, -5.389], [-3.133, -0.016, -5.437], [-4.732, 2.706, -5.436], [-0.002, 0.016, -5.458], [-1.566, 2.728, -5.396], [-3.136, 5.456, -5.404], [-6.289, -3.624, -4.75], [-1.573, 4.548, -4.75], [-4.708, -0.908, -4.777], [-6.289, 1.827, -4.758], [-1.578, -0.904, -4.764], [-3.158, 1.799, -4.789], [-4.723, 4.527, -4.79], [-6.291, -3.632, -2.798], [-1.573, 4.54, -2.798], [-4.718, -0.908, -2.798], [-6.291, 1.816, -2.798], [-1.573, -0.908, -2.798], [-3.145, 1.816, -2.798], [-4.718, 4.54, -2.798], [-4.718, -2.724, -2.226], [-6.291, 0.0, -2.226], [-3.145, 0.0, -2.226], [-4.718, 2.724, -2.226], [0.0, 0.0, -2.226], [-1.573, 2.724, -2.226], [-3.145, 5.448, -2.226], [-4.718, -2.724, -0.334], [-6.291, 0.0, -0.334], [-3.145, 0.0, -0.334], [-4.718, 2.724, -0.334], [0.0, 0.0, -0.334], [-1.573, 2.724, -0.334], [-3.145, 5.448, -0.334], [-6.291, -3.632, 0.334], [-1.573, 4.54, 0.334], [-4.718, -0.908, 0.334], [-6.291, 1.816, 0.334], [-1.573, -0.908, 0.334], [-3.145, 1.816, 0.334], [-4.718, 4.54, 0.334], [-6.291, -3.632, 2.3], [-1.573, 4.54, 2.3], [-4.718, -0.908, 2.3], [-6.291, 1.816, 2.3], [-1.573, -0.908, 2.3], [-3.145, 1.816, 2.3], [-4.718, 4.54, 2.3], [-4.718, -2.724, 2.872], [-6.291, 0.0, 2.872], [-3.145, 0.0, 2.872], [-4.718, 2.724, 2.872], [0.0, 0.0, 2.872], [-1.573, 2.724, 2.872], [-3.145, 5.448, 2.872], [-4.717, -2.72, 4.773], [-6.292, -0.002, 4.774], [-3.146, -0.0, 4.772], [-4.719, 2.728, 4.772], [-0.003, 0.0, 4.772], [-1.574, 2.725, 4.769], [-3.147, 5.448, 4.776], [-6.291, -3.628, 5.419], [-1.574, 4.538, 5.427], [-4.716, -0.905, 5.43], [-6.292, 1.816, 5.419], [-1.574, -0.908, 5.428], [-3.146, 1.817, 5.421], [-4.721, 4.543, 5.43], [-6.288, -3.627, 7.385], [-3.146, 1.815, 7.388], [-6.289, 1.814, 7.389], [-1.574, 4.531, 7.406], [-1.571, -0.911, 7.407], [-4.714, -0.898, 7.41], [-4.724, 4.546, 7.413], [-6.283, -5.438, 7.939], [-6.296, 0.003, 7.946], [-4.715, 2.719, 7.944], [-3.141, 5.443, 7.956], [-1.573, 2.706, 7.96], [-4.732, -2.714, 7.961], [-3.137, 0.013, 7.965], [-6.278, -5.434, 9.829], [-4.723, 2.728, 9.843], [-1.573, 2.677, 9.857], [-6.308, 0.004, 9.862], [-4.748, -2.688, 9.88], [-3.119, 0.026, 9.884], [-3.133, 5.428, 9.888], [-4.744, 4.549, 10.457], [-1.554, 4.487, 10.493], [-1.542, -0.902, 10.48], [-4.709, -0.864, 10.492], [-6.298, 1.828, 10.495], [-6.296, -3.65, 10.612], [-3.162, 1.848, 10.619], [-6.266, 1.943, 12.966], [-3.542, 2.289, 13.076], [-5.119, 4.486, 13.093], [-2.571, 7.227, 13.097], [-1.356, 3.678, 13.106], [-6.199, -3.944, 13.111], [-4.632, -0.111, 13.104], [-6.109, -4.104, 16.01], [-2.966, -1.417, 16.087], [-6.899, -0.015, 16.058], [-3.725, 2.641, 16.021], [-2.17, 0.85, 17.357], [-5.323, -1.84, 17.361], [-2.953, 4.957, 17.358], [-6.099, 2.235, 17.347], [-1.391, 3.134, 18.684], [-4.54, 0.423, 18.661], [-2.157, 7.221, 18.668], [-5.317, 4.518, 18.67], [-6.071, -4.131, 21.404], [-2.966, -1.419, 21.429], [-6.83, -0.036, 21.401], [-3.76, 2.684, 21.427], [-2.184, 0.857, 22.689], [-5.322, -1.867, 22.745], [-2.952, 4.946, 22.694], [-6.106, 2.227, 22.751]]}, "structure_relaxed_in_r2scan": {"lattice_angstrom": [[-1.573, 8.172, 0.0], [-6.291, -5.448, 0.0], [2.918, 0.411, 37.763]], "species": ["Te", "Te", "Te", "Te", "Te", "Te", "Te", "Te", "Ga", "Ga", "N", "N", "N", "N", "N", "N", "N", "Al", "Al", "Al", "Al", "Al", "Al", "Al", "N", "N", "N", "N", "N", "N", "N", "Ga", "Ga", "Ga", "Ga", "Ga", "Ga", "Ga", "N", "N", "N", "N", "N", "N", "N", "Al", "Al", "Al", "Al", "Al", "Al", "Al", "N", "N", "N", "N", "N", "N", "N", "Ga", "Ga", "Ga", "Ga", "Ga", "Ga", "Ga", "N", "N", "N", "N", "N", "N", "N", "Al", "Al", "Al", "Al", "Al", "Al", "Al", "N", "N", "N", "N", "N", "N", "N", "Ga", "Ga", "Ga", "Ga", "Ga", "Ga", "Ga", "N", "N", "N", "N", "N", "N", "N", "Al", "Al", "Al", "Al", "Al", "Al", "Al", "N", "N", "N", "N", "N", "N", "N", "Ga", "Ga", "Ga", "Ga", "Ga", "Ga", "Ga", "Pt", "Pt", "Te", "Te", "Te", "Pt", "Te", "Te", "Te", "Te", "Te", "Pt", "Pt", "Pt", "Pt", "Te", "Te", "Te", "Te", "Te", "Te", "Te", "Te", "Pt", "Pt", "Pt", "Pt"], "cartesian_positions_angstrom": [[-6.657, -4.04, -13.709], [-4.331, 2.719, -13.787], [-3.529, -1.324, -13.747], [-7.466, 0.044, -13.705], [-2.3, 1.2, -10.927], [-3.572, 4.926, -11.07], [-6.188, -3.118, -9.933], [-6.471, 1.539, -9.978], [-1.435, -1.014, -9.836], [-1.371, 4.571, -9.708], [-1.573, -0.923, -7.935], [-1.578, 4.546, -7.824], [-6.316, 1.79, -7.899], [-4.746, -0.927, -7.834], [-3.145, 1.806, -7.81], [-4.735, 4.535, -7.788], [-6.316, -3.586, -7.927], [-4.633, -2.676, -7.298], [-3.213, 0.016, -7.389], [-4.664, 2.754, -7.377], [-1.668, 2.719, -7.278], [-3.21, 5.417, -7.31], [-6.243, -0.058, -7.262], [-0.028, -0.003, -7.332], [-4.739, -2.732, -5.394], [-6.301, 0.014, -5.386], [-3.137, -0.019, -5.436], [-4.737, 2.706, -5.429], [-0.007, 0.015, -5.458], [-1.569, 2.729, -5.397], [-3.139, 5.455, -5.408], [-6.296, -3.624, -4.751], [-1.578, 4.547, -4.752], [-4.712, -0.909, -4.773], [-6.294, 1.828, -4.76], [-1.582, -0.906, -4.767], [-3.161, 1.798, -4.792], [-4.725, 4.526, -4.789], [-6.291, -3.632, -2.798], [-1.573, 4.54, -2.798], [-4.718, -0.908, -2.798], [-6.291, 1.816, -2.798], [-1.573, -0.908, -2.798], [-3.145, 1.816, -2.798], [-4.718, 4.54, -2.798], [-4.718, -2.724, -2.226], [-6.291, 0.0, -2.226], [-3.145, 0.0, -2.226], [-4.718, 2.724, -2.226], [0.0, 0.0, -2.226], [-1.573, 2.724, -2.226], [-3.145, 5.448, -2.226], [-4.718, -2.724, -0.334], [-6.291, 0.0, -0.334], [-3.145, 0.0, -0.334], [-4.718, 2.724, -0.334], [0.0, 0.0, -0.334], [-1.573, 2.724, -0.334], [-3.145, 5.448, -0.334], [-6.291, -3.632, 0.334], [-1.573, 4.54, 0.334], [-4.718, -0.908, 0.334], [-6.291, 1.816, 0.334], [-1.573, -0.908, 0.334], [-3.145, 1.816, 0.334], [-4.718, 4.54, 0.334], [-6.291, -3.632, 2.3], [-1.573, 4.54, 2.3], [-4.718, -0.908, 2.3], [-6.291, 1.816, 2.3], [-1.573, -0.908, 2.3], [-3.145, 1.816, 2.3], [-4.718, 4.54, 2.3], [-4.718, -2.724, 2.872], [-6.291, 0.0, 2.872], [-3.145, 0.0, 2.872], [-4.718, 2.724, 2.872], [0.0, 0.0, 2.872], [-1.573, 2.724, 2.872], [-3.145, 5.448, 2.872], [-4.715, -2.721, 4.772], [-6.29, -0.003, 4.774], [-3.144, -0.002, 4.772], [-4.718, 2.727, 4.772], [-0.002, -0.001, 4.773], [-1.573, 2.724, 4.769], [-3.146, 5.447, 4.775], [-6.289, -3.63, 5.418], [-1.574, 4.537, 5.426], [-4.715, -0.906, 5.43], [-6.29, 1.815, 5.42], [-1.574, -0.91, 5.429], [-3.145, 1.814, 5.42], [-4.719, 4.542, 5.43], [-6.286, -3.628, 7.379], [-3.146, 1.813, 7.383], [-6.288, 1.813, 7.385], [-1.574, 4.531, 7.396], [-1.571, -0.913, 7.403], [-4.713, -0.9, 7.405], [-4.722, 4.544, 7.406], [-6.283, -5.439, 7.942], [-6.296, -0.0, 7.952], [-4.714, 2.718, 7.953], [-3.141, 5.44, 7.967], [-1.572, 2.706, 7.959], [-4.729, -2.715, 7.968], [-3.136, 0.01, 7.974], [-6.275, -5.434, 9.825], [-4.719, 2.722, 9.847], [-1.572, 2.679, 9.843], [-6.304, -0.0, 9.856], [-4.739, -2.69, 9.877], [-3.116, 0.02, 9.887], [-3.132, 5.423, 9.889], [-4.741, 4.543, 10.484], [-1.55, 4.482, 10.512], [-1.536, -0.907, 10.496], [-4.708, -0.869, 10.511], [-6.298, 1.821, 10.503], [-6.294, -3.645, 10.598], [-3.149, 1.843, 10.622], [-6.262, 1.952, 12.962], [-3.509, 2.216, 13.077], [-5.135, 4.446, 13.115], [-2.558, 7.221, 13.092], [-1.373, 3.703, 13.092], [-6.218, -3.921, 13.079], [-4.671, -0.134, 13.105], [-6.122, -4.108, 16.021], [-2.967, -1.437, 16.099], [-6.905, -0.025, 16.076], [-3.726, 2.617, 16.044], [-2.17, 0.842, 17.39], [-5.332, -1.843, 17.383], [-2.95, 4.942, 17.389], [-6.112, 2.228, 17.363], [-1.385, 3.127, 18.698], [-4.56, 0.41, 18.68], [-2.161, 7.201, 18.677], [-5.331, 4.501, 18.696], [-6.074, -4.112, 21.39], [-2.959, -1.393, 21.406], [-6.828, -0.016, 21.38], [-3.759, 2.719, 21.41], [-2.178, 0.88, 22.651], [-5.325, -1.849, 22.72], [-2.942, 4.972, 22.657], [-6.11, 2.252, 22.727]]}}, {"contact_face": "(10-10)", "contact_strains_percent": [3.6, -1.1], "area_angstrom2": 68.5, "formula": "Al32Ga35N64Pt9Te24", "electron_barrier_eV": 0.25, "hole_barrier_eV": 3.93, "interface_energy_J_per_m2": 1.69, "rough_electron_barrier_at_the_opposite_face_eV": 3.97, "k_mesh": [6, 2, 1], "largest_force_eV_per_angstrom": 0.077, "relaxation_settled": true, "thickest_mixed_layer_angstrom": 0.0, "contact_atoms": 33, "contact_atoms_over_3.6_angstrom_from_the_semiconductors": 21, "structure_from_the_learned_potential": {"lattice_angstrom": [[0.0, 5.448, 0.0], [-12.582, 0.0, 0.0], [1.045, -1.464, 34.611]], "species": ["Pt", "Pt", "Pt", "Te", "Te", "Te", "Te", "Te", "Te", "Ga", "Ga", "Ga", "N", "N", "N", "N", "N", "N", "N", "N", "Al", "Al", "Al", "Al", "Al", "Al", "Al", "Al", "N", "N", "N", "N", "N", "N", "N", "N", "Ga", "Ga", "Ga", "Ga", "Ga", "Ga", "Ga", "Ga", "N", "N", "N", "N", "N", "N", "N", "N", "Al", "Al", "Al", "Al", "Al", "Al", "Al", "Al", "N", "N", "N", "N", "N", "N", "N", "N", "Ga", "Ga", "Ga", "Ga", "Ga", "Ga", "Ga", "Ga", "N", "N", "N", "N", "N", "N", "N", "N", "Al", "Al", "Al", "Al", "Al", "Al", "Al", "Al", "N", "N", "N", "N", "N", "N", "N", "N", "Ga", "Ga", "Ga", "Ga", "Ga", "Ga", "Ga", "Ga", "N", "N", "N", "N", "N", "N", "N", "N", "Al", "Al", "Al", "Al", "Al", "Al", "Al", "Al", "N", "N", "N", "N", "N", "N", "N", "N", "Ga", "Ga", "Ga", "Ga", "Ga", "Ga", "Ga", "Ga", "Te", "Te", "Te", "Te", "Te", "Te", "Pt", "Pt", "Pt", "Te", "Te", "Te", "Te", "Te", "Te", "Pt", "Pt", "Pt", "Te", "Te", "Te", "Te", "Te", "Te"], "cartesian_positions_angstrom": [[-4.737, 1.347, -12.962], [-8.934, 1.312, -12.857], [-0.52, 1.294, -12.842], [-11.019, 2.477, -11.578], [-2.612, 2.775, -11.915], [-6.854, 2.794, -11.921], [-4.732, 5.254, -10.666], [-0.722, -0.204, -10.576], [-8.733, -0.184, -10.591], [-2.752, 1.288, -9.747], [-6.699, 1.304, -9.749], [-11.01, 0.929, -9.116], [-3.085, 1.75, -7.944], [-6.354, 1.753, -7.944], [-11.009, 4.719, -7.827], [-12.463, 1.806, -7.879], [-9.557, 1.807, -7.875], [-4.72, 4.508, -7.845], [-7.891, 4.539, -7.817], [-1.548, 4.537, -7.814], [-4.719, 2.701, -7.435], [-1.488, 2.732, -7.407], [-7.949, 2.735, -7.406], [-11.009, 2.882, -7.311], [-3.143, 5.347, -7.305], [-6.296, 5.348, -7.308], [-9.385, 0.016, -7.232], [-0.051, 0.016, -7.23], [-9.425, 0.019, -5.35], [-11.01, 2.781, -5.402], [-6.288, 5.434, -5.406], [-7.867, 2.71, -5.461], [-3.151, 5.433, -5.404], [-4.719, 2.685, -5.49], [-0.013, 0.018, -5.349], [-1.571, 2.709, -5.462], [-11.01, 4.577, -4.739], [-12.578, 1.843, -4.767], [-7.858, 4.524, -4.771], [-9.441, 1.843, -4.767], [-4.72, 4.508, -4.789], [-6.295, 1.804, -4.788], [-1.58, 4.523, -4.771], [-3.142, 1.804, -4.787], [-11.009, 4.54, -2.798], [-12.582, 1.816, -2.798], [-7.864, 4.54, -2.798], [-9.436, 1.816, -2.798], [-4.718, 4.54, -2.798], [-6.291, 1.816, -2.798], [-1.573, 4.54, -2.798], [-3.145, 1.816, -2.798], [-9.436, 0.0, -2.226], [-11.009, 2.724, -2.226], [-6.291, 5.448, -2.226], [-7.864, 2.724, -2.226], [-3.145, 5.448, -2.226], [-4.718, 2.724, -2.226], [0.0, 0.0, -2.226], [-1.573, 2.724, -2.226], [-9.436, 0.0, -0.334], [-11.009, 2.724, -0.334], [-6.291, 5.448, -0.334], [-7.864, 2.724, -0.334], [-3.145, 5.448, -0.334], [-4.718, 2.724, -0.334], [0.0, 0.0, -0.334], [-1.573, 2.724, -0.334], [-11.009, 4.54, 0.334], [-12.582, 1.816, 0.334], [-7.864, 4.54, 0.334], [-9.436, 1.816, 0.334], [-4.718, 4.54, 0.334], [-6.291, 1.816, 0.334], [-1.573, 4.54, 0.334], [-3.145, 1.816, 0.334], [-11.009, 4.54, 2.3], [-12.582, 1.816, 2.3], [-7.864, 4.54, 2.3], [-9.436, 1.816, 2.3], [-4.718, 4.54, 2.3], [-6.291, 1.816, 2.3], [-1.573, 4.54, 2.3], [-3.145, 1.816, 2.3], [-9.436, 0.0, 2.872], [-11.009, 2.724, 2.872], [-6.291, 5.448, 2.872], [-7.864, 2.724, 2.872], [-3.145, 5.448, 2.872], [-4.718, 2.724, 2.872], [0.0, 0.0, 2.872], [-1.573, 2.724, 2.872], [-9.446, -0.003, 4.776], [-11.028, 2.724, 4.776], [-6.284, 5.445, 4.776], [-7.865, 2.729, 4.782], [-3.137, 5.451, 4.784], [-4.701, 2.724, 4.776], [-0.01, 0.003, 4.784], [-1.574, 2.723, 4.796], [-11.027, 4.538, 5.413], [-12.589, 1.81, 5.445], [-7.865, 4.554, 5.397], [-9.454, 1.82, 5.386], [-4.702, 4.538, 5.412], [-6.275, 1.82, 5.385], [-1.573, 4.539, 5.44], [-3.14, 1.81, 5.445], [-6.271, 1.825, 7.357], [-9.455, 1.825, 7.357], [-1.572, 4.534, 7.439], [-3.147, 1.802, 7.458], [0.003, 1.801, 7.458], [-7.863, 4.57, 7.413], [-4.7, 4.538, 7.398], [-11.026, 4.537, 7.397], [-7.863, 2.709, 7.823], [-6.248, 0.025, 7.887], [-9.479, 0.025, 7.888], [-4.725, 2.736, 7.956], [-11.001, 2.736, 7.958], [-0.002, -0.025, 7.999], [-3.142, -0.025, 7.998], [-1.572, 2.723, 7.984], [-7.864, 2.73, 9.702], [-4.762, 2.744, 9.881], [-10.967, 2.743, 9.883], [-6.264, 0.03, 9.823], [-9.465, 0.03, 9.825], [-1.572, 2.718, 9.908], [0.017, -0.06, 9.952], [-3.164, -0.059, 9.952], [-4.78, 4.538, 10.642], [-10.949, 4.537, 10.644], [-7.865, 4.554, 10.06], [-12.561, 1.791, 10.466], [-3.168, 1.792, 10.463], [-6.334, 1.832, 10.498], [-9.394, 1.832, 10.5], [-1.573, 4.514, 10.657], [-7.863, 2.0, 12.669], [-3.603, 2.128, 12.971], [-12.13, 2.112, 12.98], [-1.576, 4.387, 13.564], [-10.097, 4.475, 13.476], [-5.64, 4.493, 13.469], [-12.091, 0.263, 14.823], [-3.64, 0.283, 14.813], [-7.874, 0.336, 14.68], [-1.571, 1.495, 16.072], [-5.796, 1.571, 16.0], [-9.946, 1.525, 16.041], [-3.694, 4.214, 17.036], [-7.869, 4.24, 16.922], [-12.054, 4.178, 17.049], [-5.801, 0.068, 18.21], [-9.959, 0.001, 18.25], [-1.571, 0.02, 18.276], [-3.684, 1.35, 19.374], [-7.904, 1.322, 19.42], [-12.032, 1.297, 19.442], [-5.808, 4.066, 20.48], [-9.968, 3.988, 20.575], [-1.57, 4.032, 20.532]]}, "structure_relaxed_in_r2scan": {"lattice_angstrom": [[0.0, 5.448, 0.0], [-12.582, 0.0, 0.0], [1.047, -1.47, 34.627]], "species": ["Pt", "Pt", "Pt", "Te", "Te", "Te", "Te", "Te", "Te", "Ga", "Ga", "Ga", "N", "N", "N", "N", "N", "N", "N", "N", "Al", "Al", "Al", "Al", "Al", "Al", "Al", "Al", "N", "N", "N", "N", "N", "N", "N", "N", "Ga", "Ga", "Ga", "Ga", "Ga", "Ga", "Ga", "Ga", "N", "N", "N", "N", "N", "N", "N", "N", "Al", "Al", "Al", "Al", "Al", "Al", "Al", "Al", "N", "N", "N", "N", "N", "N", "N", "N", "Ga", "Ga", "Ga", "Ga", "Ga", "Ga", "Ga", "Ga", "N", "N", "N", "N", "N", "N", "N", "N", "Al", "Al", "Al", "Al", "Al", "Al", "Al", "Al", "N", "N", "N", "N", "N", "N", "N", "N", "Ga", "Ga", "Ga", "Ga", "Ga", "Ga", "Ga", "Ga", "N", "N", "N", "N", "N", "N", "N", "N", "Al", "Al", "Al", "Al", "Al", "Al", "Al", "Al", "N", "N", "N", "N", "N", "N", "N", "N", "Ga", "Ga", "Ga", "Ga", "Ga", "Ga", "Ga", "Ga", "Te", "Te", "Te", "Te", "Te", "Te", "Pt", "Pt", "Pt", "Te", "Te", "Te", "Te", "Te", "Te", "Pt", "Pt", "Pt", "Te", "Te", "Te", "Te", "Te", "Te"], "cartesian_positions_angstrom": [[-4.729, 1.4, -12.975], [-8.931, 1.342, -12.885], [-0.51, 1.331, -12.877], [-11.012, 2.488, -11.597], [-2.585, 2.809, -11.902], [-6.865, 2.818, -11.909], [-4.728, 5.292, -10.687], [-0.713, -0.196, -10.604], [-8.731, -0.184, -10.616], [-2.738, 1.288, -9.735], [-6.709, 1.295, -9.735], [-11.01, 0.929, -9.087], [-3.08, 1.751, -7.94], [-6.359, 1.753, -7.94], [-11.01, 4.721, -7.83], [-12.462, 1.807, -7.882], [-9.558, 1.808, -7.882], [-4.719, 4.509, -7.846], [-7.892, 4.54, -7.82], [-1.546, 4.539, -7.82], [-4.719, 2.704, -7.432], [-1.487, 2.735, -7.398], [-7.952, 2.737, -7.398], [-11.01, 2.888, -7.307], [-3.144, 5.344, -7.303], [-6.294, 5.345, -7.305], [-9.384, 0.015, -7.226], [-0.053, 0.014, -7.226], [-9.424, 0.018, -5.348], [-11.01, 2.779, -5.403], [-6.287, 5.431, -5.403], [-7.868, 2.708, -5.457], [-3.15, 5.431, -5.403], [-4.719, 2.683, -5.488], [-0.013, 0.017, -5.347], [-1.57, 2.708, -5.458], [-11.009, 4.575, -4.743], [-12.578, 1.842, -4.769], [-7.857, 4.521, -4.773], [-9.441, 1.842, -4.769], [-4.719, 4.505, -4.793], [-6.295, 1.802, -4.792], [-1.58, 4.521, -4.773], [-3.143, 1.802, -4.792], [-11.009, 4.54, -2.798], [-12.582, 1.816, -2.798], [-7.864, 4.54, -2.798], [-9.436, 1.816, -2.798], [-4.718, 4.54, -2.798], [-6.291, 1.816, -2.798], [-1.573, 4.54, -2.798], [-3.145, 1.816, -2.798], [-9.436, 0.0, -2.226], [-11.009, 2.724, -2.226], [-6.291, 5.448, -2.226], [-7.864, 2.724, -2.226], [-3.145, 5.448, -2.226], [-4.718, 2.724, -2.226], [0.0, 0.0, -2.226], [-1.573, 2.724, -2.226], [-9.436, 0.0, -0.334], [-11.009, 2.724, -0.334], [-6.291, 5.448, -0.334], [-7.864, 2.724, -0.334], [-3.145, 5.448, -0.334], [-4.718, 2.724, -0.334], [0.0, 0.0, -0.334], [-1.573, 2.724, -0.334], [-11.009, 4.54, 0.334], [-12.582, 1.816, 0.334], [-7.864, 4.54, 0.334], [-9.436, 1.816, 0.334], [-4.718, 4.54, 0.334], [-6.291, 1.816, 0.334], [-1.573, 4.54, 0.334], [-3.145, 1.816, 0.334], [-11.009, 4.54, 2.3], [-12.582, 1.816, 2.3], [-7.864, 4.54, 2.3], [-9.436, 1.816, 2.3], [-4.718, 4.54, 2.3], [-6.291, 1.816, 2.3], [-1.573, 4.54, 2.3], [-3.145, 1.816, 2.3], [-9.436, 0.0, 2.872], [-11.009, 2.724, 2.872], [-6.291, 5.448, 2.872], [-7.864, 2.724, 2.872], [-3.145, 5.448, 2.872], [-4.718, 2.724, 2.872], [0.0, 0.0, 2.872], [-1.573, 2.724, 2.872], [-9.445, -0.006, 4.775], [-11.026, 2.722, 4.778], [-6.283, 5.442, 4.775], [-7.864, 2.725, 4.781], [-3.138, 5.448, 4.785], [-4.702, 2.722, 4.778], [-0.009, 0.0, 4.785], [-1.573, 2.72, 4.798], [-11.025, 4.536, 5.416], [-12.588, 1.807, 5.447], [-7.864, 4.551, 5.397], [-9.452, 1.816, 5.39], [-4.703, 4.536, 5.415], [-6.276, 1.816, 5.389], [-1.573, 4.536, 5.442], [-3.14, 1.807, 5.447], [-6.277, 1.816, 7.354], [-9.453, 1.816, 7.354], [-1.574, 4.529, 7.431], [-3.148, 1.796, 7.447], [0.001, 1.795, 7.448], [-7.865, 4.562, 7.39], [-4.705, 4.533, 7.392], [-11.024, 4.533, 7.393], [-7.865, 2.709, 7.84], [-6.258, 0.014, 7.903], [-9.471, 0.014, 7.904], [-4.728, 2.728, 7.962], [-11.002, 2.728, 7.964], [-0.003, -0.032, 8.009], [-3.145, -0.032, 8.008], [-1.574, 2.718, 7.994], [-7.867, 2.722, 9.704], [-4.765, 2.728, 9.868], [-10.968, 2.728, 9.87], [-6.27, 0.014, 9.829], [-9.46, 0.014, 9.831], [-1.574, 2.708, 9.901], [0.016, -0.073, 9.95], [-3.164, -0.073, 9.949], [-4.778, 4.516, 10.64], [-10.951, 4.516, 10.64], [-7.865, 4.532, 10.144], [-12.565, 1.778, 10.49], [-3.168, 1.779, 10.486], [-6.335, 1.817, 10.52], [-9.398, 1.817, 10.524], [-1.574, 4.501, 10.682], [-7.865, 2.008, 12.677], [-3.662, 2.122, 12.952], [-12.053, 2.1, 12.954], [-1.574, 4.414, 13.595], [-10.082, 4.472, 13.534], [-5.644, 4.481, 13.526], [-12.088, 0.293, 14.845], [-3.64, 0.315, 14.838], [-7.87, 0.342, 14.717], [-1.566, 1.519, 16.057], [-5.787, 1.564, 15.995], [-9.954, 1.528, 16.033], [-3.691, 4.26, 17.065], [-7.869, 4.284, 16.98], [-12.047, 4.226, 17.076], [-5.792, 0.1, 18.238], [-9.956, 0.04, 18.268], [-1.568, 0.067, 18.283], [-3.674, 1.401, 19.39], [-7.894, 1.372, 19.431], [-12.036, 1.351, 19.446], [-5.788, 4.104, 20.496], [-9.963, 4.028, 20.567], [-1.569, 4.084, 20.531]]}}, {"contact_face": "(10-10)", "contact_strains_percent": [3.6, -1.1], "area_angstrom2": 68.5, "formula": "Al32Ga41N72Pt12Te26", "electron_barrier_eV": 0.87, "hole_barrier_eV": 3.31, "interface_energy_J_per_m2": 1.9, "rough_electron_barrier_at_the_opposite_face_eV": 2.49, "k_mesh": [6, 2, 1], "largest_force_eV_per_angstrom": 0.073, "relaxation_settled": true, "thickest_mixed_layer_angstrom": 0.2, "contact_atoms": 38, "contact_atoms_over_3.6_angstrom_from_the_semiconductors": 24, "structure_from_the_learned_potential": {"lattice_angstrom": [[0.0, 5.448, 0.0], [-12.582, 0.0, 0.0], [-3.135, 3.358, 38.078]], "species": ["Te", "Te", "Te", "Pt", "Pt", "Pt", "Ga", "Te", "Te", "N", "N", "N", "N", "N", "N", "N", "N", "Ga", "Ga", "Ga", "Ga", "Ga", "Ga", "Ga", "Ga", "N", "N", "N", "N", "N", "N", "N", "N", "Al", "Al", "Al", "Al", "Al", "Al", "Al", "Al", "N", "N", "N", "N", "N", "N", "N", "N", "Ga", "Ga", "Ga", "Ga", "Ga", "Ga", "Ga", "Ga", "N", "N", "N", "N", "N", "N", "N", "N", "Al", "Al", "Al", "Al", "Al", "Al", "Al", "Al", "N", "N", "N", "N", "N", "N", "N", "N", "Ga", "Ga", "Ga", "Ga", "Ga", "Ga", "Ga", "Ga", "N", "N", "N", "N", "N", "N", "N", "N", "Al", "Al", "Al", "Al", "Al", "Al", "Al", "Al", "N", "N", "N", "N", "N", "N", "N", "N", "Ga", "Ga", "Ga", "Ga", "Ga", "Ga", "Ga", "Ga", "N", "N", "N", "N", "N", "N", "N", "N", "Al", "Al", "Al", "Al", "Al", "Al", "Al", "Al", "N", "N", "N", "N", "N", "N", "N", "N", "Ga", "Ga", "Ga", "Ga", "Ga", "Ga", "Ga", "Ga", "Te", "Te", "Te", "Te", "Te", "Te", "Pt", "Pt", "Pt", "Te", "Te", "Te", "Te", "Te", "Te", "Pt", "Pt", "Pt", "Te", "Te", "Te", "Te", "Te", "Te", "Pt", "Pt", "Pt", "Te", "Te", "Te"], "cartesian_positions_angstrom": [[-10.074, 1.456, -14.054], [-5.648, 1.453, -14.053], [-1.573, 1.219, -13.808], [-7.861, 0.175, -13.317], [-3.561, 5.192, -12.805], [-12.167, 5.195, -12.803], [-1.572, 3.615, -12.432], [-9.837, 4.137, -12.194], [-5.887, 4.131, -12.191], [-1.574, 2.856, -10.627], [-12.542, 0.052, -10.616], [-3.186, 0.051, -10.617], [-9.471, 5.297, -10.447], [-6.258, 5.296, -10.448], [-7.865, 2.677, -10.483], [-10.937, 2.813, -10.471], [-4.794, 2.813, -10.47], [-3.168, 1.891, -10.036], [-12.56, 1.891, -10.034], [-9.423, 1.776, -9.925], [-6.307, 1.775, -9.925], [-1.573, 4.676, -9.884], [-7.864, 4.426, -9.75], [-11.115, 4.564, -9.687], [-4.613, 4.565, -9.686], [-3.136, 1.831, -7.991], [-0.01, 1.831, -7.99], [-1.573, 4.581, -7.936], [-9.445, 1.774, -7.912], [-6.282, 1.774, -7.912], [-7.864, 4.522, -7.829], [-11.035, 4.549, -7.796], [-4.692, 4.549, -7.796], [-4.711, 2.696, -7.339], [-1.573, 2.742, -7.389], [-11.016, 2.696, -7.339], [-7.864, 2.678, -7.329], [-0.02, 0.045, -7.306], [-3.125, 0.045, -7.306], [-9.436, 5.442, -7.278], [-6.291, -0.006, -7.278], [-9.438, -0.006, -5.4], [-11.014, 2.715, -5.437], [-6.292, 5.442, -5.4], [-7.865, 2.708, -5.429], [-3.135, 5.466, -5.422], [-4.715, 2.715, -5.437], [-0.012, 0.017, -5.422], [-1.574, 2.736, -5.473], [-11.019, 4.536, -4.767], [-12.591, 1.83, -4.762], [-7.864, 4.525, -4.756], [-9.441, 1.814, -4.756], [-4.71, 4.536, -4.767], [-6.288, 1.814, -4.756], [-1.574, 4.542, -4.763], [-3.138, 1.83, -4.762], [-11.009, 4.54, -2.798], [-12.582, 1.816, -2.798], [-7.864, 4.54, -2.798], [-9.436, 1.816, -2.798], [-4.718, 4.54, -2.798], [-6.291, 1.816, -2.798], [-1.573, 4.54, -2.798], [-3.145, 1.816, -2.798], [-9.436, 0.0, -2.226], [-11.009, 2.724, -2.226], [-6.291, 5.448, -2.226], [-7.864, 2.724, -2.226], [-3.145, 5.448, -2.226], [-4.718, 2.724, -2.226], [0.0, 0.0, -2.226], [-1.573, 2.724, -2.226], [-9.436, 0.0, -0.334], [-11.009, 2.724, -0.334], [-6.291, 5.448, -0.334], [-7.864, 2.724, -0.334], [-3.145, 5.448, -0.334], [-4.718, 2.724, -0.334], [0.0, 0.0, -0.334], [-1.573, 2.724, -0.334], [-11.009, 4.54, 0.334], [-12.582, 1.816, 0.334], [-7.864, 4.54, 0.334], [-9.436, 1.816, 0.334], [-4.718, 4.54, 0.334], [-6.291, 1.816, 0.334], [-1.573, 4.54, 0.334], [-3.145, 1.816, 0.334], [-11.009, 4.54, 2.3], [-12.582, 1.816, 2.3], [-7.864, 4.54, 2.3], [-9.436, 1.816, 2.3], [-4.718, 4.54, 2.3], [-6.291, 1.816, 2.3], [-1.573, 4.54, 2.3], [-3.145, 1.816, 2.3], [-9.436, 0.0, 2.872], [-11.009, 2.724, 2.872], [-6.291, 5.448, 2.872], [-7.864, 2.724, 2.872], [-3.145, 5.448, 2.872], [-4.718, 2.724, 2.872], [0.0, 0.0, 2.872], [-1.573, 2.724, 2.872], [-9.444, 0.002, 4.781], [-11.01, 2.722, 4.792], [-6.298, 5.447, 4.776], [-7.878, 2.723, 4.775], [-3.14, 5.447, 4.777], [-4.719, 2.73, 4.779], [0.006, 0.002, 4.781], [-1.56, 2.723, 4.775], [-11.01, 4.538, 5.434], [-12.578, 1.81, 5.44], [-7.877, 4.538, 5.412], [-9.441, 1.81, 5.44], [-4.719, 4.552, 5.403], [-6.303, 1.822, 5.392], [-1.56, 4.538, 5.412], [-3.135, 1.822, 5.392], [-6.302, 1.827, 7.365], [-3.132, 1.827, 7.365], [-11.008, 4.532, 7.429], [-12.584, 1.801, 7.449], [-9.432, 1.801, 7.449], [-4.718, 4.57, 7.416], [-1.558, 4.536, 7.396], [-7.877, 4.536, 7.397], [-3.105, 0.026, 7.894], [-6.33, 0.026, 7.895], [-4.718, 2.716, 7.856], [-12.579, -0.026, 7.987], [-9.438, -0.026, 7.987], [-1.582, 2.732, 7.956], [-7.853, 2.732, 7.956], [-11.008, 2.721, 7.972], [-4.719, 2.744, 9.746], [-3.112, 0.033, 9.824], [-6.326, 0.034, 9.826], [-9.421, 5.389, 9.931], [-12.598, 5.39, 9.931], [-1.616, 2.732, 9.881], [-7.821, 2.731, 9.881], [-11.009, 2.721, 9.899], [-4.719, 4.569, 10.1], [-7.805, 4.513, 10.615], [-1.632, 4.514, 10.616], [-0.019, 1.811, 10.463], [-9.419, 1.811, 10.463], [-11.01, 4.51, 10.632], [-3.188, 1.84, 10.537], [-6.249, 1.839, 10.541], [-4.715, 1.291, 12.662], [-8.954, 1.326, 12.931], [-0.475, 1.328, 12.933], [-11.005, 4.525, 13.555], [-6.906, 4.359, 13.463], [-2.525, 4.364, 13.466], [-8.936, 3.142, 14.79], [-0.496, 3.144, 14.792], [-4.716, 3.029, 14.65], [-11.007, 1.92, 16.028], [-6.793, 1.837, 15.992], [-2.638, 1.84, 15.991], [-8.891, 4.647, 17.024], [-4.711, 4.584, 16.886], [-0.531, 4.649, 17.026], [-6.787, 3.345, 18.199], [-2.636, 3.346, 18.2], [-11.003, 3.381, 18.246], [-8.895, 2.045, 19.375], [-4.711, 2.06, 19.412], [-0.527, 2.047, 19.376], [-6.783, 4.775, 20.501], [-2.633, 4.776, 20.501], [-10.998, 4.776, 20.557], [-4.709, 3.476, 21.713], [-0.545, 3.442, 21.679], [-8.872, 3.441, 21.679], [-6.792, 2.096, 22.827], [-2.624, 2.098, 22.829], [-10.997, 1.998, 22.633]]}, "structure_relaxed_in_r2scan": {"lattice_angstrom": [[0.0, 5.448, 0.0], [-12.582, 0.0, 0.0], [-3.141, 3.241, 38.076]], "species": ["Te", "Te", "Te", "Pt", "Pt", "Pt", "Ga", "Te", "Te", "N", "N", "N", "N", "N", "N", "N", "N", "Ga", "Ga", "Ga", "Ga", "Ga", "Ga", "Ga", "Ga", "N", "N", "N", "N", "N", "N", "N", "N", "Al", "Al", "Al", "Al", "Al", "Al", "Al", "Al", "N", "N", "N", "N", "N", "N", "N", "N", "Ga", "Ga", "Ga", "Ga", "Ga", "Ga", "Ga", "Ga", "N", "N", "N", "N", "N", "N", "N", "N", "Al", "Al", "Al", "Al", "Al", "Al", "Al", "Al", "N", "N", "N", "N", "N", "N", "N", "N", "Ga", "Ga", "Ga", "Ga", "Ga", "Ga", "Ga", "Ga", "N", "N", "N", "N", "N", "N", "N", "N", "Al", "Al", "Al", "Al", "Al", "Al", "Al", "Al", "N", "N", "N", "N", "N", "N", "N", "N", "Ga", "Ga", "Ga", "Ga", "Ga", "Ga", "Ga", "Ga", "N", "N", "N", "N", "N", "N", "N", "N", "Al", "Al", "Al", "Al", "Al", "Al", "Al", "Al", "N", "N", "N", "N", "N", "N", "N", "N", "Ga", "Ga", "Ga", "Ga", "Ga", "Ga", "Ga", "Ga", "Te", "Te", "Te", "Te", "Te", "Te", "Pt", "Pt", "Pt", "Te", "Te", "Te", "Te", "Te", "Te", "Pt", "Pt", "Pt", "Te", "Te", "Te", "Te", "Te", "Te", "Pt", "Pt", "Pt", "Te", "Te", "Te"], "cartesian_positions_angstrom": [[-10.058, 1.502, -14.035], [-5.668, 1.501, -14.035], [-1.572, 1.212, -13.824], [-7.863, 0.176, -13.337], [-3.538, 5.184, -12.801], [-12.189, 5.184, -12.801], [-1.572, 3.575, -12.411], [-9.837, 4.179, -12.212], [-5.889, 4.178, -12.212], [-1.573, 2.854, -10.596], [-12.548, 0.051, -10.584], [-3.179, 0.051, -10.584], [-9.474, 5.305, -10.443], [-6.253, 5.306, -10.443], [-7.863, 2.672, -10.442], [-10.944, 2.807, -10.442], [-4.783, 2.808, -10.442], [-3.168, 1.886, -10.029], [-12.559, 1.886, -10.029], [-9.431, 1.779, -9.922], [-6.296, 1.779, -9.922], [-1.573, 4.676, -9.877], [-7.863, 4.432, -9.76], [-11.117, 4.559, -9.694], [-4.61, 4.56, -9.693], [-3.135, 1.832, -7.964], [-0.01, 1.831, -7.964], [-1.573, 4.578, -7.915], [-9.446, 1.774, -7.896], [-6.281, 1.774, -7.896], [-7.864, 4.524, -7.825], [-11.034, 4.551, -7.79], [-4.692, 4.551, -7.79], [-4.709, 2.699, -7.341], [-1.572, 2.741, -7.38], [-11.018, 2.699, -7.341], [-7.863, 2.679, -7.338], [-0.02, 0.044, -7.305], [-3.126, 0.044, -7.306], [-9.437, 5.442, -7.279], [-6.29, -0.007, -7.279], [-9.436, -0.007, -5.392], [-11.012, 2.715, -5.429], [-6.291, 5.441, -5.392], [-7.864, 2.708, -5.426], [-3.136, 5.464, -5.412], [-4.715, 2.715, -5.429], [-0.01, 0.016, -5.412], [-1.573, 2.737, -5.455], [-11.018, 4.535, -4.772], [-12.589, 1.829, -4.767], [-7.864, 4.524, -4.762], [-9.439, 1.813, -4.763], [-4.709, 4.535, -4.772], [-6.288, 1.813, -4.763], [-1.573, 4.543, -4.766], [-3.138, 1.829, -4.767], [-11.009, 4.54, -2.798], [-12.582, 1.816, -2.798], [-7.864, 4.54, -2.798], [-9.436, 1.816, -2.798], [-4.718, 4.54, -2.798], [-6.291, 1.816, -2.798], [-1.573, 4.54, -2.798], [-3.145, 1.816, -2.798], [-9.436, 0.0, -2.226], [-11.009, 2.724, -2.226], [-6.291, 5.448, -2.226], [-7.864, 2.724, -2.226], [-3.145, 5.448, -2.226], [-4.718, 2.724, -2.226], [0.0, 0.0, -2.226], [-1.573, 2.724, -2.226], [-9.436, 0.0, -0.334], [-11.009, 2.724, -0.334], [-6.291, 5.448, -0.334], [-7.864, 2.724, -0.334], [-3.145, 5.448, -0.334], [-4.718, 2.724, -0.334], [0.0, 0.0, -0.334], [-1.573, 2.724, -0.334], [-11.009, 4.54, 0.334], [-12.582, 1.816, 0.334], [-7.864, 4.54, 0.334], [-9.436, 1.816, 0.334], [-4.718, 4.54, 0.334], [-6.291, 1.816, 0.334], [-1.573, 4.54, 0.334], [-3.145, 1.816, 0.334], [-11.009, 4.54, 2.3], [-12.582, 1.816, 2.3], [-7.864, 4.54, 2.3], [-9.436, 1.816, 2.3], [-4.718, 4.54, 2.3], [-6.291, 1.816, 2.3], [-1.573, 4.54, 2.3], [-3.145, 1.816, 2.3], [-9.436, 0.0, 2.872], [-11.009, 2.724, 2.872], [-6.291, 5.448, 2.872], [-7.864, 2.724, 2.872], [-3.145, 5.448, 2.872], [-4.718, 2.724, 2.872], [0.0, 0.0, 2.872], [-1.573, 2.724, 2.872], [-9.441, 0.008, 4.774], [-11.009, 2.727, 4.784], [-6.296, 5.458, 4.768], [-7.871, 2.73, 4.772], [-3.14, 5.458, 4.768], [-4.718, 2.736, 4.767], [0.005, 0.008, 4.774], [-1.564, 2.73, 4.772], [-11.009, 4.546, 5.434], [-12.581, 1.818, 5.443], [-7.87, 4.547, 5.42], [-9.437, 1.818, 5.443], [-4.718, 4.557, 5.41], [-6.294, 1.829, 5.412], [-1.565, 4.547, 5.42], [-3.142, 1.829, 5.413], [-6.29, 1.844, 7.375], [-3.146, 1.843, 7.375], [-11.009, 4.546, 7.407], [-12.586, 1.818, 7.43], [-9.431, 1.818, 7.429], [-4.718, 4.579, 7.375], [-1.567, 4.553, 7.385], [-7.868, 4.553, 7.385], [-3.132, 0.03, 7.925], [-6.304, 0.031, 7.925], [-4.718, 2.761, 7.923], [-12.582, -0.011, 7.99], [-9.436, -0.01, 7.99], [-1.586, 2.747, 7.967], [-7.849, 2.747, 7.967], [-11.008, 2.736, 7.978], [-4.718, 2.81, 9.806], [-3.12, 0.049, 9.818], [-6.315, 0.05, 9.818], [-9.432, 5.406, 9.907], [-12.585, 5.405, 9.908], [-1.606, 2.752, 9.872], [-7.83, 2.753, 9.872], [-11.008, 2.73, 9.884], [-4.718, 4.621, 10.397], [-7.808, 4.55, 10.586], [-1.628, 4.549, 10.588], [-0.013, 1.823, 10.487], [-9.422, 1.824, 10.487], [-11.008, 4.52, 10.641], [-3.178, 1.852, 10.553], [-6.257, 1.852, 10.555], [-4.714, 1.17, 12.645], [-8.896, 1.257, 12.902], [-0.528, 1.258, 12.904], [-11.004, 4.404, 13.576], [-6.853, 4.261, 13.512], [-2.574, 4.262, 13.512], [-8.908, 3.039, 14.81], [-0.517, 3.04, 14.81], [-4.713, 2.94, 14.702], [-11.004, 1.825, 16.014], [-6.791, 1.75, 16.012], [-2.635, 1.751, 16.012], [-8.893, 4.544, 17.04], [-4.713, 4.493, 16.954], [-0.534, 4.545, 17.041], [-6.796, 3.249, 18.228], [-2.63, 3.249, 18.228], [-11.004, 3.266, 18.247], [-8.898, 1.954, 19.388], [-4.713, 1.944, 19.378], [-0.529, 1.954, 19.388], [-6.779, 4.658, 20.536], [-2.647, 4.658, 20.536], [-11.004, 4.668, 20.553], [-4.713, 3.317, 21.697], [-0.547, 3.333, 21.692], [-8.879, 3.333, 21.692], [-6.812, 1.976, 22.826], [-2.615, 1.977, 22.826], [-11.004, 1.885, 22.624]]}}], "notes_on_the_results": {"notes": ["the search could add or remove atoms at the chemical potentials given, as if from a reservoir, and the interface energy includes what that gained; had the two crystals been their only source, with pure elements left over or the alloy's proportions shifted, the same cells would give 1.87 J/m², or less if those elements reacted in turn"]}, "run_times": ["structure search with the learned potential PET-MAD, 4 runs (149 to 183 atoms): 651 to 934 s each on 16 vCPUs (AMD EPYC, Intel Xeon).", "r²SCAN relaxation in our DFT code, 4 runs (149 to 183 atoms): 133 to 708 s each on 16 vCPUs (AMD EPYC, Intel Xeon).", "r²SCAN single point in our DFT code (156 atoms): 388 s on 16 vCPUs (AMD EPYC).", "r²SCAN single point in our DFT code, 3 runs (149 to 183 atoms): 148 to 186 s each on 16 vCPUs (AMD EPYC)."]}